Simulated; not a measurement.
{"formula": "C9H6CrO3", "space_group": "P2_1/m", "property": "effective masses", "method": {"name": "r²SCAN+rVV10 without spin–orbit coupling or phonons, as the bare bands' conductivity masses, averaged over each edge's carriers at 300 K", "program": "The DFT code and BoltzTraP2 26.3.1"}, "notes": ["A carrier's mass is the harmonic mean over directions.", "The distance to the next band is the least at one k-point, among the states within 0.1 eV of the edge.", "A density-of-states mass gives the effective density of states at 300 K, and can lie under the conductivity mass where a band isn't parabolic.", "Values are capped at 50 mₑ. A heavier mass is only rough, and the interpolation's noise can make it far too light.", "Coordinates of k are in the reciprocal axes of the conventional cell.", "The remaining notes are on the crystal's structure and ground state.", "In a crystal of molecules, the gap in r²SCAN+rVV10 was typically 35 to 45% narrower than by G₀W₀ in our tests."], "values": {"electron_mass_mₑ": 3.1, "electron_masses_by_direction_mₑ": {"at 19° from a": 2.1, "along b": 2.6, "at 19° from the normal to the ab plane": 8.1}, "electron_density_of_states_mass_mₑ": 3.3, "effective_density_of_conduction_states_at_300_K_per_cm3": 1.5e+20, "conduction_bottom_at": "zone-boundary point k = (0.5, 0, 0)", "distance_to_the_next_conduction_band_eV": 0.08, "hole_mass_mₑ": 34, "hole_masses_by_direction_mₑ": {"along b": 26, "normal to the ab plane": 33, "along a": "over 50"}, "hole_density_of_states_mass_mₑ": 21, "effective_density_of_valence_states_at_300_K_per_cm3": 2.5e+21, "valence_top_at": "zone-boundary point k = (0, 0, 0.5)", "distance_to_the_next_valence_band_eV": 0.0}, "structure": {"cell": {"a": 5.878, "b": 10.782, "c": 6.422, "beta": 99.8}, "sites": [["Cr", "2e", 0.1669, 0.25, 0.4828], ["H", "4f", 0.1074, 0.0187, 0.7316], ["H", "4f", 0.2559, 0.6345, 0.3968], ["H", "4f", 0.4698, 0.1351, 0.8642], ["C", "2e", 0.944, 0.25, 0.2491], ["C", "4f", 0.099, 0.6843, 0.3358], ["C", "4f", 0.1053, 0.1192, 0.7369], ["C", "4f", 0.3115, 0.1851, 0.8108], ["C", "4f", 0.3252, 0.1347, 0.3592], ["O", "2e", 0.7957, 0.25, 0.1048], ["O", "4f", 0.4275, 0.0631, 0.2759]], "relaxed_in": "r²SCAN+rVV10", "starting_structure": "a measured one from the Crystallography Open Database"}, "ground_state": {"method": "r²SCAN+rVV10", "program": "dft", "energy_above_hull_meV_per_atom": 354, "magnetic_order": "none"}, "notes_on_the_results": {"notes": ["Holes, whose edge lies at the zone-boundary point k = (0, 0, 0.5): 26.3 mₑ along b, 33.1 normal to the ab plane and 51 along a, with a harmonic mean of 34.1. Their density-of-states mass, with all bands and valleys, is 21.4 mₑ. At the edge's own wavevector, the next band lies 0.06 eV lower. Among the states within 0.1 eV of the edge, that vertical distance falls to zero."], "on_the_method": {"known_error": "We have no test on crystals of molecules or on bands as narrow as its electrons' and holes', whose masses depend strongly on the functional, and whose real carriers often hop as small polarons."}}, "run_times": {"this_property": ["r²SCAN+rVV10 single point with band energies, 6 runs (38 atoms, 36 k-points): from 9 s (bands at 1 k-point) to 57 s (bands at 320 k-points) on 16 vCPUs, summing to 2.2 min.", "BoltzTraP2, band interpolation and Boltzmann transport (38 atoms, 10 bands, 365 irreducible k-points): 5 s on 4 vCPUs (AMD EPYC).", "Together these used 36 vCPU-minutes."]}}